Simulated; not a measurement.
{"formula": "ScCo8", "space_group": "I4/mmm", "property": "relaxed structure and formation energy", "method": {"name": "r²SCAN", "program": "dft", "known_error": "On magnetic metals in our tests, it missed measured formation enthalpies by 0.08 eV per atom and volumes by 2% on average. Its competing phases and elements may have used any of our builds. Put on one zero, their energies agreed within 0.13 meV per atom in nine of ten, but about one magnetic run in fifty ended in another state."}, "notes": ["A learned potential took the relaxation's first steps, and DFT finished it. No distortion of lower symmetry was looked for, except any that an order of spins or orbitals brings, so the crystal may be unstable against one.", "The hull is built from a list of measured and predicted phases of these elements, in the same method. Most of those were relaxed by a learned potential and then loosely by DFT, which in a few left the potential's cell as it was.", "In our tests the cohesive energies of 22 transition metals missed by 0.4 eV per atom on average, and a compound carries its elements' errors in proportion.", "The states at the Fermi level are averaged over about 0.1 eV.", "A label such as Co1 counts that element's sites, in the structure's order.", "The formation energy is relative to hcp Sc (ferromagnetic in r²SCAN, unlike the real metal; the moments lower that metal by about 40 meV per Sc atom) and ferromagnetic fcc Co (lower in r²SCAN than its usual form).", "Our list of phases has no other structure of this formula, so none was compared.", "r²SCAN puts the magnetic metals Cr, Fe and Co too low in energy beside many of their compounds, so one that has been made can seem unstable, most of all where that element is among its competing phases. In our tests, the formation energies of CoSb, Co₂P, Zr₂Co, HfCo₂, FeGe, FeSi and Cr₃Si lay about 0.1 to 0.2 eV per atom above measured ones, but those of Pt's alloys with Cr or Fe (CrPt₃, FePt, FePt₃ and Fe₃Pt) lay about as far below.", "r²SCAN can give a metal moments that are too large, or that the real one lacks, and can choose the wrong order."], "structure": {"cell": {"a": 7.657, "c": 3.606}, "sites": [["Sc", "2a", 0, 0, 0], ["Co", "8h", 0.3206, 0.3206, 0], ["Co", "8i", 0.3453, 0, 0]], "relaxed_in": "r²SCAN", "before_relaxation": {"source": "a calculated one from the Alexandria database", "space_group": "I4/mmm", "cell": {"a": 7.672, "c": 3.629}, "sites": [["Sc", "2a", 0, 0, 0], ["Co", "8h", 0.3193, 0.3193, 0], ["Co", "8i", 0.3456, 0, 0]]}}, "values": {"formation_energy_eV_per_atom": -0.006, "energy_above_hull_meV_per_atom": 86, "cohesive_energy_eV_per_atom": 4.65, "band_gap_eV": 0.0, "states_at_fermi_level_per_eV_per_atom": 0.5, "unenhanced_sommerfeld_coefficient_mJ_per_K2_per_mol_of_atoms": 1.17, "density_g_per_cm3": 8.11, "volume_Å3_per_atom": 11.75, "magnetic_order": "ferromagnetic", "kind_of_order_is_decided_in_this_method": true, "net_moment_μB_per_formula_unit": 13.1, "dimensions_of_bonding": 3, "is_polar": false, "nearest_neighbours_Å": {"Co–Co": 2.36, "Sc–Co": 2.64}, "neighbours": {"Sc": "12 Co (4 at 2.64 and 8 at 2.65 Å) [cuboctahedron]", "Co1": "10 Co at 2.36 to 2.75 Å and 2 Sc at 2.65 Å [cuboctahedron]", "Co2": "11 Co (1 at 2.37, 6 at 2.46 and 4 at 2.60 Å) and 1 Sc at 2.64 Å [cuboctahedron]"}, "shortest_distances_of_other_pairs_Å": {"Sc–Sc": 3.61}, "lowest_mixture_of_other_formulas": [{"formula": "Co", "share_of_atoms": 0.667}, {"formula": "ScCo2", "space_group": "Fd-3m", "share_of_atoms": 0.333, "formation_energy_eV_per_atom": -0.275, "structure_is_from": "the Materials Project"}], "energy_above_that_mixture_meV_per_atom": 86}, "run_times": {"relaxation_and_ground_state": ["The learned potential PET-OMat, first guess at the structure, which DFT may not use (9 atoms): 14 s on 4 vCPUs (AMD EPYC).", "r²SCAN single point, 2 runs (9 atoms, spin-polarised): 28 s (81 k-points) and 51 s (375 k-points, light settings) on 4 vCPUs (Intel Xeon).", "r²SCAN relaxation, 6 runs (spin-polarised): from 14 s (9 atoms, 360 k-points, 6 steps) to 2.0 min (36 atoms, 5×5×5 k-mesh, 8 steps) on 16 vCPUs (Intel Xeon), summing to 3.8 min.", "r²SCAN single point, 6 runs (9 atoms, light settings): from 8 s (375 k-points) to 58 s (375 k-points, spin-polarised) on 4 vCPUs (Intel Xeon), summing to 3.2 min.", "r²SCAN single point, 11 runs (spin-polarised): from 8 s (9 atoms, 1,029 k-points) to 78 s (36 atoms, 200 k-points) on 16 vCPUs, summing to 5.2 min.", "r²SCAN single point with band energies (9 atoms, 1,029 k-points, bands at 229 k-points, spin-polarised): 60 s on 16 vCPUs (Intel Xeon).", "Together these used 3.0 vCPU-hours."]}}